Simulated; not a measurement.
{"formula": "Li3CaP2", "space_group": "Immm", "property": "effective masses", "method": {"name": "r²SCAN without spin–orbit coupling or phonons, as the bare bands' conductivity masses, averaged over each edge's carriers at 300 K", "program": "The DFT code and BoltzTraP2 26.3.1", "known_error": "In our tests against HSE06 with spin–orbit coupling, r²SCAN's mean masses were 8% off for the electrons of 12 semiconductors and 13% off for the holes of nine, which were mostly too light."}, "notes": ["A carrier's mass is the harmonic mean over directions.", "The distance to the next band is the least at one k-point, among the states within 0.1 eV of the edge.", "Coordinates of k are in the reciprocal axes of the conventional cell.", "The remaining notes are on the crystal's structure and ground state.", "The gap in r²SCAN is typically 20 to 30% too narrow, by our tests."], "values": {"electron_mass_mₑ": 0.75, "electron_masses_by_direction_mₑ": {"along b": 0.36, "along a": 0.92, "along c": 7.7}, "electron_density_of_states_mass_mₑ": 1.8, "effective_density_of_conduction_states_at_300_K_per_cm3": 5.9e+19, "conduction_bottom_at": "zone-boundary point k = (0.5, 0.5, 0)", "distance_to_the_next_conduction_band_eV": 1.45, "hole_mass_mₑ": 0.62, "hole_masses_by_direction_mₑ": {"along a": 0.27, "along b": 1.0, "along c": 5.2}, "hole_density_of_states_mass_mₑ": 1.5, "effective_density_of_valence_states_at_300_K_per_cm3": 4.7e+19, "valence_top_at": "near k = (0, 0.4, 0)", "distance_to_the_next_valence_band_eV": 0.13}, "structure": {"cell": {"a": 4.115, "b": 7.631, "c": 13.065}, "sites": [["Li", "4g", 0, 0.3367, 0], ["Li", "8l", 0, 0.1847, 0.3376], ["Ca", "4i", 0, 0, 0.139], ["P", "4h", 0, 0.3535, 0.5], ["P", "4j", 0.5, 0, 0.3084]], "relaxed_in": "r²SCAN", "starting_structure": "a calculated one from the Alexandria database"}, "ground_state": {"method": "r²SCAN", "program": "dft", "energy_above_hull_meV_per_atom": 46, "magnetic_order": "none"}, "run_times": {"this_property": ["r²SCAN single point with band energies (12 atoms, 48 k-points, bands at 51 k-points): 12 s on 4 vCPUs (Intel Xeon).", "r²SCAN single point with band energies, 5 runs (12 atoms, 48 k-points): from 7 s (bands at 320 k-points) to 12 s (bands at 259 k-points) on 16 vCPUs, summing to 45 s.", "BoltzTraP2, band interpolation and Boltzmann transport (12 atoms, 4 bands, 751 irreducible k-points): 19 s on 4 vCPUs (Intel Xeon).", "Together these used 14 vCPU-minutes."]}}